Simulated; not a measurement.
{"material": "amorphous Si₂N₂O", "defect": "P in place of Si", "method": "These results are calculated by density functional theory, in the hybrid HSE06 unless a key names another functional. The film is modelled by 6 periodic cells, with no surface, which were chosen from 32 for a low energy, a wide gap and few dangling bonds. First the learned potential PET-MAD-S 1.6 quenched 1 from the melt at about 60 K/ps, with springs to keep hot anions from pairing; learned NEP potentials quenched 5 from the melt at about 4 K/ps and a chosen density, with springs against gas molecules, and the learned PET-MAD-S 1.6 annealed those. r²SCAN then aged each by keeping whichever of over 100 local disturbances lowered it, and r²SCAN+rVV10 relaxed it to zero stress. Plain r²SCAN then relaxed its atoms once more. Each site is a random Si atom of a cell. The film only relaxes about the defect, and isn't melted or annealed with it, so an impurity that was there during growth may be bonded otherwise. Our plane-wave PAW DFT code relaxed each charge at fixed volume and spin, first in r²SCAN (500 eV) from distorted starts and from the neighbouring charges' structures, and then in HSE06 (450 eV) from the best of those, at the k-point (¼, ¼, ¼), with Γ too for the band edges. Spin–orbit coupling and zero-point motion are left out. Charged cells have Kumagai and Oba's correction, and vertical levels that of Gake et al., both in our own code, with the film's dielectric constants from perturbation theory in r²SCAN, at Γ in one to three of its cells.", "known_error": "In our tests, mostly on vacancies, H and main-group guests in oxides and nitrides, a site's thermodynamic level in HSE06 moved by 0.05 eV in VASP at the same structures (root mean square), by 0.2 in a cell four times as large, and by 0.2 with 60% more starts, which moved a mean of six sites by 0.1. Most hardly moved, and a few by 1 eV or more. Those starts moved HSE06's vertical levels by 0.4 eV, and formation energies in both HSE06 and r²SCAN by 0.2, apart from two sites in Si₃N₄. Where we compared them, HSE06's gaps of such cells lay from about 1.5 eV under measured ones (SiO₂ and AlN) to about 1 over (Nb₂O₅), so whether a level near an edge is in a real film's gap isn't settled.", "check_against_measurements": "We found no measured level of an identified defect in an amorphous nitride. In HSE06, eleven vertical levels in amorphous oxides were 0.9 eV from measured absorption, photoemission and detrapping energies (root mean square), which misses our bar of 0.6, though an absorption also has the attraction that these leave out. The error in a change was 1.2 eV, against 2.1 for predicting none. HSE06's thermodynamic levels in two silicate glasses failed against redox potentials in melts: under 80% of pairs were in order, and changes were worse than predicting none. A melt compensates each charge and these cells don't, and the errors follow the defect's charge, by about 1 eV for each unit.", "definitions": "A level is the Fermi level at which two relaxed charges are equal in energy, whatever barrier lies between them. A vertical level keeps the atoms of its first charge, and has no attraction between electron and hole. Each method's edges are its own highest filled and lowest empty levels of the same cell with nothing added. They can be tail states, and they and the film's own traps can lie on the miscoordinated atoms that a fast quench leaves. U is the level at which a charge gains an electron less that at which it loses one. It is given only at sites where every carrier is on or beside the defect, and the spin on the P changes in both steps with no bond between anions made or broken, so its mean needn't be the difference of the mean levels. A carrier counts as spread if under about half of it lies in a sphere of 15 atoms' volume. So small a cell can't hold a shallow, hydrogen-like state. A state with no unpaired electron is spin-restricted. Each method has its own state of each charge, which is the lowest that it found, except that one with a spread carrier has to be 0.7 eV lower to count, and one with a carrier trapped elsewhere 0.5 eV. Charges that weren't tried can be lower, as the film itself can trap further carriers. A bond is any contact within 0.45 Å of the covalent radii's sum that no third atom bridges at over 80°. Formation energies have the Fermi level at the method's own valence edge, and exchange atoms with black P and Si. They leave out what the glass itself gained, where undoing the defect shows a gain. If the P held all the change, its formal valence would be the charge plus 4. An atom's spin or share is that in its Voronoi cell.", "charges_tried": ["+1", "0", "−1"], "site": "5 of 6", "place_angstrom": [6.92, 2.29, 3.3], "bonds_of_the_Si_that_was_there_in_r2scan": "N at 1.72, N at 1.75, N at 1.75, N at 1.77 Å", "the_host_cells_atoms_by_number_of_bonds_in_r2scan": {"N": {"2": 1, "3": 41, "4": 2}, "O": {"2": 22}, "Si": {"4": 43, "5": 1}}, "structure_before_relaxing_made_from_the_r2scan_host": {"lattice_angstrom": [[11.337, 0.254, -0.166], [0.25, 10.984, -0.148], [-0.163, -0.148, 10.613]], "positions_angstrom": {"N1": [8.77, 9.13, 2.86], "N2": [8.17, 6.69, 4.06], "N3": [2.21, 6.44, 2.21], "N4": [10.74, 3.15, 1.56], "N5": [10.92, 9.67, 0.27], "N6": [0.51, 2.91, 10.1], "N7": [9.17, 7.46, 9.51], "N8": [11.46, 5.09, 3.51], "N9": [9.17, 4.62, 10.14], "N10": [5.64, 9.97, 2.73], "N11": [2.77, 4.83, 10.33], "N12": [8.68, 7.69, 6.68], "N13": [3.48, 1.18, 2.65], "N14": [6.34, 8.63, 5.38], "N15": [10.79, 10.63, 2.88], "N16": [7.32, 0.22, 6.13], "N17": [9.13, 4.55, 5.44], "N18": [8.39, 0.29, 0.86], "N19": [7.36, 4.24, 8.06], "N20": [2.13, 9.41, 2.17], "N21": [6.39, 2.25, 1.66], "N22": [6.63, 4.73, 0.22], "N23": [3.69, 10.61, 0.24], "N24": [2.83, 3.4, 8.26], "N25": [6.66, 5.74, 5.85], "N26": [4.66, 9.15, 8.93], "N27": [-0.02, 8.02, 7.86], "N28": [7.24, 9.33, 8.19], "N29": [7.6, 2.59, 5.81], "N30": [10.2, 1.32, 5.37], "N31": [10.31, 1.21, 9.96], "N32": [4.44, 4.2, 2.03], "N33": [9.78, 2.94, 7.61], "N34": [3.45, 2.3, 0.21], "N35": [5.73, 0.41, 10.11], "N36": [-0.3, 5.66, 1.09], "N37": [4.19, 8.08, 0.94], "N38": [4.15, 10.43, 4.59], "N39": [1.0, 0.55, 1.45], "N40": [5.65, 1.64, 4.31], "N41": [7.08, 4.03, 3.27], "N42": [8.21, 1.09, 3.54], "N43": [3.41, 0.74, 8.56], "N44": [2.04, 3.66, 2.07], "O45": [8.64, 6.83, 1.38], "O46": [0.62, 1.98, 3.82], "O47": [2.84, 9.79, 6.75], "O48": [6.75, 6.8, 8.35], "O49": [4.02, 7.91, 3.65], "O50": [6.67, 9.06, 0.22], "O51": [5.06, 2.29, 6.97], "O52": [0.52, 1.46, 7.72], "O53": [2.27, 8.54, 9.3], "O54": [2.73, 1.44, 6.12], "O55": [5.36, 10.58, 6.89], "O56": [0.43, 7.13, 10.02], "O57": [11.25, 7.84, 2.88], "O58": [0.29, 3.57, 5.98], "O59": [11.05, 6.5, 5.73], "O60": [10.46, 8.98, 5.14], "O61": [1.41, 10.69, 4.75], "O62": [4.72, 5.31, 7.98], "O63": [9.66, 9.9, 8.8], "O64": [2.25, 6.2, 8.05], "O65": [7.69, 2.3, 9.94], "O66": [6.42, 7.59, 2.35], "Si67": [3.5, 2.73, 1.89], "Si68": [10.39, 7.86, 6.36], "Si69": [8.01, 7.57, 2.63], "Si70": [0.58, 3.35, 2.93], "Si71": [7.11, 1.43, 0.35], "Si72": [10.76, 5.04, 5.11], "Si73": [2.3, 3.22, 9.9], "Si74": [8.93, 10.81, 2.35], "Si75": [6.29, 5.47, 7.53], "Si76": [9.74, 10.73, 10.17], "Si77": [7.59, 3.95, 9.79], "Si78": [2.58, -0.01, 1.77], "Si79": [4.69, 0.44, 3.59], "Si80": [3.08, 7.94, 2.29], "Si81": [6.16, 4.05, 1.64], "Si82": [10.33, 8.99, 3.55], "Si83": [6.17, 1.63, 5.98], "Si84": [8.44, 3.68, 6.85], "Si85": [0.15, 1.75, 0.7], "Si86": [1.32, 7.36, 8.69], "Si87": [10.75, 4.36, 0.34], "Si88": [8.49, 1.17, 5.27], "Si89": [0.49, 6.15, 2.53], "Si90": [9.52, 6.41, 0.11], "Si91": [6.78, 9.85, 6.6], "Si92": [10.94, 2.48, 6.42], "Si93": [6.19, 9.74, 9.46], "Si94": [2.82, 10.85, 5.51], "Si95": [10.83, 2.22, 8.73], "Si96": [7.42, 7.27, 5.51], "Si97": [4.01, 0.77, 10.15], "Si98": [7.69, 5.04, 4.53], "Si99": [-0.05, 0.58, 4.32], "Si100": [3.54, 8.89, 10.19], "Si101": [3.5, 2.04, 7.45], "Si102": [8.02, 7.8, 8.29], "Si103": [5.09, 9.05, 4.19], "Si104": [0.59, 9.96, 1.65], "Si105": [10.56, 8.5, 9.36], "Si106": [3.0, 5.06, 1.48], "Si107": [4.04, 10.19, 7.76], "Si108": [3.27, 5.05, 8.63], "Si109": [5.71, 8.76, 1.49], "P110": [6.92, 2.29, 3.3]}}, "gap_in_hse06_ev": 4.71, "gap_in_r2scan_ev": 3.81, "levels": [{"charges": "+1/0", "above_valence_edge_in_hse06_ev": 3.46, "below_conduction_edge_in_hse06_ev": 1.25, "above_valence_edge_in_r2scan_ev": 2.76}, {"charges": "0/−1", "above_valence_edge_in_hse06_ev": 3.05, "below_conduction_edge_in_hse06_ev": 1.66, "above_valence_edge_in_r2scan_ev": 2.48}, {"charges": "+1/−1", "above_valence_edge_in_hse06_ev": 3.26, "below_conduction_edge_in_hse06_ev": 1.46, "above_valence_edge_in_r2scan_ev": 2.62}], "vertical_levels": [{"from_charge": "0", "to_charge": "+1", "above_valence_edge_in_hse06_ev": 1.54, "below_conduction_edge_in_hse06_ev": 3.18}, {"from_charge": "0", "to_charge": "−1", "above_valence_edge_in_hse06_ev": 4.67, "below_conduction_edge_in_hse06_ev": 0.04}, {"from_charge": "−1", "to_charge": "0", "above_valence_edge_in_hse06_ev": 1.46, "below_conduction_edge_in_hse06_ev": 3.25}], "u_by_charge_in_hse06_ev": {"0": -0.41}, "states_in_hse06": [{"charge": "+1", "unpaired_electrons": 0, "lowest_of_the_charges_tried_at_fermi_levels": "below 3.26 eV", "formation_energy_in_r2scan_ev": 1.02, "correction_included_in_hse06_ev": 0.28, "bonds_of_the_added_P": "N at 1.63, N at 1.67, N at 1.67, N at 1.68 Å", "unpaired_electrons_tried_in_either_method": [0], "starts": {"HSE06": 1, "r²SCAN": 7}, "largest_force_ev_per_angstrom": 0.043}, {"charge": "0", "unpaired_electrons": 1, "carriers": "on or beside the defect", "formation_energy_in_r2scan_ev": 3.78, "bonds_of_the_added_P": "N at 1.67, N at 1.74, N at 1.78, N at 1.92 Å", "atoms_with_most_spin": [{"atom": "P110", "spin": 0.43}, {"atom": "N41", "spin": 0.17, "from_the_added_atom_angstrom": 1.8, "bonds": "Si at 1.73, P at 1.78, Si at 1.81 Å"}, {"atom": "N42", "spin": 0.17, "from_the_added_atom_angstrom": 1.9, "bonds": "Si at 1.66, Si at 1.72, P at 1.92 Å"}], "unpaired_electrons_tried_in_either_method": [1], "starts": {"HSE06": 1, "r²SCAN": 11}, "largest_force_ev_per_angstrom": 0.016, "relaxed_positions_of_atoms_that_moved_over_0.15_angstrom": {"N21": [6.5, 2.3, 1.76], "N41": [6.9, 4.18, 3.28], "N42": [8.17, 0.88, 3.57], "P110": [7.03, 2.4, 3.34]}}, {"charge": "−1", "unpaired_electrons": 0, "carriers": "on or beside the defect", "lowest_of_the_charges_tried_at_fermi_levels": "above 3.26 eV", "formation_energy_in_r2scan_ev": 6.27, "correction_included_in_hse06_ev": 0.26, "bonds_of_the_added_P": "N at 1.73, N at 1.74, N at 1.84 Å", "unpaired_electrons_tried_in_either_method": [0, 2], "starts": {"HSE06": 1, "r²SCAN": 17}, "largest_force_ev_per_angstrom": 0.055, "relaxed_positions_of_atoms_that_moved_over_0.15_angstrom": {"N1": [8.95, 8.89, 2.61], "N16": [7.27, 0.32, 6.33], "N40": [5.75, 1.75, 4.25], "N41": [6.86, 4.26, 3.26], "N42": [8.18, 0.32, 3.83], "O45": [8.54, 6.55, 1.38], "O57": [11.39, 7.79, 2.95], "Si74": [8.94, 10.61, 2.35], "P110": [7.12, 2.54, 3.31]}}]}